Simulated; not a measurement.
{"formula": "Sc4HfZn5", "space_group": "P4/mmm", "property": "orbital make-up of the electronic states", "method": {"name": "r²SCAN, with Löwdin's projections of the states", "program": "our DFT code", "known_error": "In our tests on 61 crystals, our DFT code and VASP agreed within 0.05 eV on a centre and 1 point on a share nine times in ten, but another choice of orbitals often changes a share by 10 to 60% of itself, and typically moves a centre by 0.1 eV, or by 0.3 for an early metal's d and 0.7 for a metal's p."}, "notes": ["Our DFT code projects the states on free atoms' orbitals, made orthogonal by Löwdin's method, and our own script averages over energy, so counts and shares are approximate.", "A shell's centre is the mean energy of the middle 80% of its filled states, over all its element's atoms, and its marks are the means around their 10% and 90% points. Its count includes its share of the bonds, so a formally empty shell has one too.", "In our tests against measurement (in arXiv:1505.05245 and arXiv:2007.11150), r²SCAN put the d states of Zn and Cd 1.6 to 3.2 eV too high.", "Energies are from the Fermi level, and states are counted down to −17 eV. A shell may have gaps between its marks, so its centre is a mean and needn't be a level. Weight in a distant band can pull a mark far out, and the centre too.", "Densities of states are of both spins, and are converged to about 5%, except beside narrow peaks and in dips. Those at the Fermi level are averaged over about 0.1 eV, so beside a steep edge they take in its tail.", "The rest of the states lies in shells that aren't named, such as most elements' outer s, or in no orbital, as between the atoms. Most metals' empty p shells aren't projected on, so their neighbours' counts and shares take in part of that weight.", "The d shell of Sc is wide enough to take in part of the neighbours' states, so its weight in the filled states and at the Fermi level can be too high.", "These states are calculated without spin–orbit coupling, which would split Hf 5d."], "values": {"filled_shells": {"Sc 3d": {"electrons_per_atom": 2.1, "centre_eV": -1.59, "lower_mark_eV": -4.7, "upper_mark_eV": -0.2}, "Hf 5d": {"electrons_per_atom": 3.6, "centre_eV": -1.9, "lower_mark_eV": -5.3, "upper_mark_eV": -0.3}, "Zn 3d": {"electrons_per_atom": 9.9, "centre_eV": -7.26, "lower_mark_eV": -7.4, "upper_mark_eV": -7.1}}, "states_at_the_fermi_level_per_eV_per_atom": 0.72, "mean_states_per_eV_per_atom_in_ranges_from_the_fermi_level": {"−1.5 to 0 eV": 0.67, "−0.3 to 0 eV": 0.71, "0 to 0.3 eV": 0.82, "0 to 1.5 eV": 0.76}, "shares_at_the_fermi_level_percent": {"Sc 3d": 65, "Hf 5d": 16, "Zn 3d": 1, "the rest": 18}, "states_at_the_fermi_level_per_eV_per_atom_of_its_element": {"Sc 3d": 1.16, "Hf 5d": 1.18, "Zn 3d": 0.019}}, "structure": {"cell": {"a": 3.312, "c": 16.667}, "sites": [["Sc", "2g", 0, 0, 0.1982], ["Sc", "2g", 0, 0, 0.3994], ["Hf", "1a", 0, 0, 0], ["Zn", "1d", 0.5, 0.5, 0.5], ["Zn", "2h", 0.5, 0.5, 0.0981], ["Zn", "2h", 0.5, 0.5, 0.2979]], "relaxed_in": "r²SCAN", "starting_structure": "a calculated one from the Alexandria database"}, "ground_state": {"method": "r²SCAN", "program": "our DFT code", "energy_above_hull_meV_per_atom": 10, "magnetic_order": "none"}, "notes_on_the_results": {"notes": ["Within 1.5 eV of the Fermi level the density of states, per eV and atom and averaged over about 0.1 eV, is highest (1.14) at +1.35 eV. Within 1.5 eV of the Fermi level it is lowest (0.29) at +0.65 eV."]}, "run_times": {"this_property": ["Our DFT code, r²SCAN single point with density of states (10 atoms, 363 k-points, 1,600-point k-mesh for the density of states, spin-polarised): 55 s on 16 vCPUs (AMD EPYC)."]}}